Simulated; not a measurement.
{"formula": "WB2", "space_group": "P6_3/mmc", "property": "the elastic constants, and the bulk, shear and Young's moduli, in HSE06", "method": {"name": "small strains in HSE06, starting from the crystal as relaxed in HSE06", "program": "dft", "run_in": "HSE06", "as_run": ["The DFT code strained the relaxed crystal in HSE06. Its stresses are corrected for a coarse k-mesh by runs of r²SCAN. r²SCAN has next to no gap there, so that correction is rough."], "in_general": "The crystal is relaxed in HSE06, with D3 dispersion if its ground state is in HSE06+D3 or has layers, chains or molecules, and strained slightly along each independent direction, in its magnetic order. Each cell's atoms are relaxed on a coarse k-mesh, and r²SCAN's change of stress on a fine one corrects for that, except in magnetic, correlated or nearly gapless insulators. The moduli are Hill's means at 0 K. The DFT code relaxes the crystal and each strained cell's atoms, and gives the stresses. Our own scripts combine them and fit the constants.", "caveats": ["Those differ slightly, which adds to the error of any difference between the runs, and can by itself fail a check.", "This compound was long called W₂B₅, but is now known to be W₂B₄."]}, "caution": "Some of these results are doubtful; see the notes after them.", "structure": {"cell": {"a": 3.007, "c": 13.884}, "sites": [["W", "4f", "1/3", "2/3", 0.6361], ["B", "2b", 0, 0, 0.25], ["B", "2c", "1/3", "2/3", 0.25], ["B", "4f", "1/3", "2/3", 0.0238]], "relaxed_in": "HSE06", "starting_structure": "a calculated one from the Materials Project"}, "values": {"bulk_modulus_in_HSE06_in_GPa": 349, "shear_modulus_in_HSE06_in_GPa": 252, "Young's_modulus_in_HSE06_in_GPa": 609}, "notes_on_the_results": {"notes": ["The DFT code strained the relaxed crystal in HSE06. Its stresses are corrected for a coarse k-mesh by runs of r²SCAN. r²SCAN has next to no gap there, so that correction is rough.", "Elastic constants in GPa (atoms relaxed under strains of about 2%, x along a and y in the plane of a and b): C₁₁ = 645, C₁₂ = 151, C₁₃ = 198, C₃₃ = 770, C₄₄ = 254.", "A polycrystal, by Hill's mean: bulk modulus 349 GPa, shear modulus 252 GPa, Young's modulus 609 GPa, Poisson's ratio 0.21.", "With 162 k-points on the coarse mesh in place of 128, the bulk and shear moduli are 349 and 251 GPa, and single strains' stiffnesses move by up to 1%.", "Held at the hybrid's lattice and not its own, and with its atoms relaxed, r²SCAN gives a bulk modulus of 349 GPa and a shear modulus of 246 GPa."], "on_the_method": {"caveats": ["With 162 k-points on the coarse mesh in place of 128, the bulk and shear moduli are 349 and 251 GPa, and single strains' stiffnesses move by up to 1%."]}}, "run_times": {"this_calculation": ["r²SCAN relaxation in a fixed cell for the elastic constants, 5 runs (12 atoms, 1,805 k-points): from 10 s (4 steps) to 89 s (5 steps) on 16 vCPUs, summing to 3.2 min.", "HSE06 relaxation in a fixed cell for the elastic constants, 4 runs (12 atoms, 128 k-points, 5 steps): 68 s to 4.2 min each on 16 vCPUs, summing to 8.9 min.", "r²SCAN single point for the elastic constants, 8 runs (12 atoms): from 4 s (128 k-points) to 5 s (162 k-points) on 4 vCPUs (AMD EPYC), summing to 35 s.", "r²SCAN single point for the elastic constants, 2 runs (12 atoms, 1,805 k-points): 7 s each on 4 vCPUs (AMD EPYC).", "r²SCAN single point for the elastic constants, 2 runs (12 atoms, 1,805 k-points): 14 s each on 16 vCPUs (AMD EPYC).", "HSE06 single point for the elastic constants, 4 runs (12 atoms, 162 k-points): 28 to 47 s each on 16 vCPUs, summing to 2.5 min.", "Together these used 4.1 vCPU-hours."]}}